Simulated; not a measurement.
{"formula": "La2Cu2GeSi", "space_group": "P-6m2", "property": "optical response and colour of a metal", "method": {"name": "r²SCAN", "program": "dft", "known_error": "In our tests on 21 metals, its reflectance near 633 nm missed the measured one by 4 percentage points in the median, but by 19 to 28 in copper, TiN and AuAl₂, and in an earlier test by 38 in VN."}, "notes": ["The spectrum is that of independent particles, without local fields or spin–orbit coupling. The free electrons' damping isn't calculated, but taken as 0.1 eV. The transitions between bands are smeared by 0.1 eV, and their lifetimes, which would smooth peaks and dips, are left out.", "A reflectance is a flat surface's at normal incidence, and the colour is that of its mirror reflection in daylight. They and ε are means over polarisations. The film is free-standing and has that mean ε, and the sunlight is AM1.5G. The sphere is far smaller than the wavelength, and a value for a range is a mean over photon energy. The dip is the lowest clear local minimum from 390 to 750 nm, and its place is only rough.", "r²SCAN puts the filled d bands of Cu too high, so any transitions from them begin too low, in a true metal by some tenths of an eV. r²SCAN misplaces the f levels of La, so the transitions from or to them are unreliable.", "The lowest plasmon is taken as the first energy at which ε₁ rises through zero with an ε₂ under 2, or under 5 if that zero is sharp. The strongest peak of energy loss can lie far higher. Over 8 eV ε₁ often grazes zero, so the plasmon can be many eV wide, and another zero could have counted. Its energy hasn't been tested against measurement."], "structure": {"cell": {"a": 4.265, "c": 8.297}, "sites": [["La", "2g", 0, 0, 0.2489], ["Cu", "1c", "1/3", "2/3", 0], ["Cu", "1f", "2/3", "1/3", 0.5], ["Ge", "1d", "1/3", "2/3", 0.5], ["Si", "1e", "2/3", "1/3", 0]], "relaxed_in": "r²SCAN", "starting_structure": "a calculated one from the Open Quantum Materials Database"}, "values": {"unscreened_plasma_energy_of_free_electrons_eV": 2.1, "least_unscreened_plasma_energy_over_polarisations_eV": 1.12, "polarisation_of_plasmon_and_onset": "across c", "lowest_plasmon_eV": 13.51, "interband_onset_eV": null, "reflectance_percent": {"450 nm": 40, "550 nm": 40, "633 nm": 45, "650 nm": 45}, "permittivity_at_633_nm": {"ε1": 2.8, "ε2": 14}, "dip_in_reflectance": {"wavelength_nm": 490, "reflectance_percent": 38}, "interband_ε2": {"0.5 eV": 7.2, "0.75 eV": 21, "1 eV": 30, "1.25 eV": 32, "1.5 eV": 20, "2 eV": 14, "3 eV": 12, "5 eV": 9.6}, "colour_CIELAB": {"L*": 70, "a*": 4, "b*": 2, "C*": 5}, "sunlight_absorbed_by_an_opaque_piece_percent": 52, "daylight_through_a_10_nm_film_percent": 36, "width_of_hyperbolic_range_eV": 0.0, "absorption_of_a_small_sphere_in_water_um2_per_um3": {"400 to 700 nm": 15, "700 to 1350 nm": 5.8}, "mean_interband_ε2_from_800_to_2500_nm": 24}, "ground_state": {"method": "r²SCAN", "program": "dft", "energy_above_hull_meV_per_atom": 2, "magnetic_order": "none"}, "notes_on_the_results": {"notes": ["The free electrons' plasma energy is 2.10 eV (2.4 across c and 1.1 along c). The plasmon is given for light polarised across c, where the crystal conducts best. That polarisation's ε₁ first rises through zero at 0.46 eV, but with an ε₂ of 14 that is too damped to count as a plasmon. The lowest zero that is sharp, or has little loss, is the plasmon at 13.51 eV.", "Up to 8 eV, the mean ε₂ of the transitions between bands has local peaks of 37 at 1.1 eV and 9.8 at 4.9 eV. For light polarised across c, the ε₂ of the transitions between bands is already over 1 at 0.3 eV, the lowest energy that is looked at, so no onset is given. A clear window, in which it stays under 1 just above the plasmon, is looked for only where the plasmon lies under 5 eV.", "At 633 nm, depending on the polarisation, it reflects 44% across c and 48% along c, a contrast of 4 points.", "The absorption of a small sphere of it in water has no strong, clear peak between 0.5 and 5 eV, but rises to 46 μm² per μm³ by 5 eV. The sphere's plasmon needs ε₁ near −3.5 and a small ε₂.", "From 4.80 eV to 5.60 eV, ε₁ is negative for one polarisation and positive for another, and that is the widest of several such stretches. But to count as hyperbolic it has to be larger in size than ε₂ in both, and no such range is 0.05 eV wide. Within that stretch it comes nearest at 4.95 eV, where ε is 1.9 + 9.1i across c and −2.3 + 11i along c."]}, "run_times": {"this_property": ["r²SCAN single point with independent-particle optics (6 atoms, 600 k-points, 103 bands, k·p interpolation between the k-points): 69 s on 4 vCPUs (AMD EPYC)."]}}